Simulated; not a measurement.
{"formula": "YPtAl4Ge2", "space_group": "R-3m", "property": "optical response and colour of a metal", "method": {"name": "r²SCAN", "program": "dft", "known_error": "In our tests on 21 metals, its reflectance near 633 nm missed the measured one by 4 percentage points in the median, but by 19 to 28 in copper, TiN and AuAl₂, and in an earlier test by 38 in VN."}, "notes": ["The spectrum is that of independent particles, without local fields or spin–orbit coupling. The free electrons' damping isn't calculated, but taken as 0.1 eV. The transitions between bands are smeared by 0.1 eV, and their lifetimes, which would smooth peaks and dips, are left out.", "A reflectance is a flat surface's at normal incidence, and the colour is that of its mirror reflection in daylight. They and ε are means over polarisations. The film is free-standing and has that mean ε, and the sunlight is AM1.5G. The sphere is far smaller than the wavelength, and a value for a range is a mean over photon energy.", "The lowest plasmon is taken as the first energy at which ε₁ rises through zero with an ε₂ under 2, or under 5 if that zero is sharp. The strongest peak of energy loss can lie far higher. Over 8 eV ε₁ often grazes zero, so the plasmon can be many eV wide, and another zero could have counted. Its energy hasn't been tested against measurement."], "structure": {"cell": {"a": 4.154, "c": 31.251}, "sites": [["Y", "3a", 0, 0, 0], ["Pt", "3b", 0, 0, 0.5], ["Al", "6c", 0, 0, 0.1914], ["Al", "6c", 0, 0, 0.4195], ["Ge", "6c", 0, 0, 0.2777]], "relaxed_in": "r²SCAN", "starting_structure": "a guess, made by putting other elements into another crystal's structure, and relaxing or resizing it with learned potentials"}, "values": {"unscreened_plasma_energy_of_free_electrons_eV": 3.68, "least_unscreened_plasma_energy_over_polarisations_eV": 2.58, "polarisation_of_plasmon_and_onset": "across c", "lowest_plasmon_eV": 16.42, "interband_onset_eV": null, "reflectance_percent": {"450 nm": 51, "550 nm": 52, "633 nm": 51, "650 nm": 51}, "permittivity_at_633_nm": {"ε1": 13, "ε2": 24}, "interband_ε2": {"0.5 eV": 10, "0.75 eV": 18, "1 eV": 17, "1.25 eV": 12, "1.5 eV": 14, "2 eV": 24, "3 eV": 16, "5 eV": 13}, "colour_CIELAB": {"L*": 77, "a*": -1, "b*": 1, "C*": 1}, "sunlight_absorbed_by_an_opaque_piece_percent": 51, "daylight_through_a_10_nm_film_percent": 20, "width_of_hyperbolic_range_eV": 0.0, "absorption_of_a_small_sphere_in_water_um2_per_um3": {"400 to 700 nm": 12, "700 to 1350 nm": 5.1}, "mean_interband_ε2_from_800_to_2500_nm": 15}, "ground_state": {"method": "r²SCAN", "program": "dft", "energy_above_hull_meV_per_atom": 0, "magnetic_order": "none"}, "notes_on_the_results": {"notes": ["The free electrons' plasma energy is 3.68 eV (4.1 across c and 2.6 along c). The plasmon is given for light polarised across c, where the crystal conducts best. That polarisation's ε₁ first rises through zero at 1.04 eV, but with an ε₂ of 16 that is too damped to count as a plasmon. The lowest zero that is sharp, or has little loss, is the plasmon at 16.42 eV.", "Up to 8 eV, the mean ε₂ of the transitions between bands has local peaks of 19 at 0.9 eV, 24 at 2.1 eV and 16 at 4.1 eV. For light polarised across c, the ε₂ of the transitions between bands is already over 1 at 0.3 eV, the lowest energy that is looked at, so no onset is given. A clear window, in which it stays under 1 just above the plasmon, is looked for only where the plasmon lies under 5 eV.", "Between 0.5 and 5 eV, a small sphere of it in water absorbs with its most prominent peak at 1.13 eV, where its cross-section for each volume is 6.4 μm² per μm³ and ε is 2.5 + 13i for the polarisation that absorbs most. By 5 eV that cross-section has risen further, to 42. The sphere's plasmon needs ε₁ near −3.5 and a small ε₂.", "From 3.01 eV to 4.09 eV, ε₁ is negative for one polarisation and positive for another, and that is the widest of several such stretches. But to count as hyperbolic it has to be larger in size than ε₂ in both, and no such range is 0.05 eV wide. Within that stretch it comes nearest at 3.36 eV, where ε is 4.1 + 11i across c and −2.7 + 16i along c."]}, "run_times": {"this_property": ["r²SCAN single point with independent-particle optics (8 atoms, 432 k-points, 56 empty bands, k·p interpolation between the k-points): 11 min on 4 vCPUs (AMD EPYC)."]}}